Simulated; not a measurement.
{"formula": "Rb4KHg3F12", "space_group": "Im-3m", "property": "electric field gradients and quadrupole couplings", "method": {"name": "r²SCAN", "program": "dft", "known_error": "These runs use the DFT code's usual PAW data, as the ground state did."}, "notes": ["The gradients are for atoms at rest. Vzz is the tensor's principal value of largest size. A coupling is the size of eQVzz/h, for the isotope's tabulated quadrupole moment Q (Stone, IAEA, INDC(NDS)-0833, 2021). A site's number counts its element's sites in the structure's order.", "Spin–orbit coupling is left out, which can move the gradients at and beside Hg. In our tests it moved some heavy elements' by next to nothing, and Bi's in Bi₂Se₃ by over half.", "We haven't compared a gradient at Hg with measurement, so the known error doesn't cover it.", "The gradients are those of the magnetic state, whose order, uneven filling of the orbitals or slight distortion can give a site a gradient or an asymmetry that the structure's symmetry forbids. Where it makes a site's atoms differ, the largest is given. An NQR line leaves out the hyperfine field of that order, which would split it.", "The remaining notes are on the crystal's structure and ground state.", "Without a U, r²SCAN can turn an insulating oxide or halide with moments into a metal.", "r²SCAN can give a metal moments that are too large, or that the real one lacks, and can choose the wrong order."], "caution": "Some of these results are doubtful; see the notes after them.", "structure": {"cell": {"a": 9.161}, "sites": [["Rb", "8c", 0.25, 0.25, 0.25], ["K", "2a", 0, 0, 0], ["Hg", "6b", 0, 0.5, 0.5], ["F", "12d", 0.25, 0, 0.5], ["F", "12e", 0.2686, 0, 0]], "relaxed_in": "r²SCAN", "starting_structure": "a calculated one from the Alexandria database"}, "values": {"sites": {"Rb": {"Vzz_1e21_V_per_m2": 0.81, "asymmetry": 0.0, "isotope": "87Rb", "quadrupole_coupling_size_MHz": 2.61, "highest_NQR_line_MHz": 1.3}, "K": {"Vzz_1e21_V_per_m2": 0.0}, "Hg": {"Vzz_1e21_V_per_m2": -13.3, "asymmetry": 0.0, "Vzz_axis": "along ⟨100⟩ (towards a neighbouring F)", "isotope": "201Hg", "quadrupole_coupling_size_MHz": 124, "highest_NQR_line_MHz": 62.2}, "F1": {"Vzz_1e21_V_per_m2": 12.0, "asymmetry": 0.0}, "F2": {"Vzz_1e21_V_per_m2": 11.2, "asymmetry": 0.0}}}, "ground_state": {"method": "r²SCAN", "program": "dft", "energy_above_hull_meV_per_atom": 1, "magnetic_order": "ferromagnetic", "kind_of_order_is_decided_in_this_method": false}, "notes_on_the_results": {"notes": ["Among the atoms of Hg, Vzz lies along 3 different directions.", "At Rb, F1 and F2, a coarser mesh of k-points may change the gradient by up to a quarter, or by 0.04 × 10²¹ V/m² where it is small.", "The remaining notes are on the crystal's structure and ground state.", "The ground state's Fermi level lies about 0.2 eV below a gap of about 2.6 eV, with 1 hole between them for every 20 atoms. A functional without exact exchange, or a high symmetry, can spread out a carrier that the real crystal traps."]}, "run_times": {"this_property": ["r²SCAN single point with electric field gradients (20 atoms, 8×8×8 k-mesh, spin-polarised): 79 s on 4 vCPUs (Intel Xeon).", "r²SCAN single point with electric field gradients on a coarser k-mesh as a check (20 atoms, 7×7×7 k-mesh, spin-polarised): 39 s on 4 vCPUs (Intel Xeon).", "Together these used 7.9 vCPU-minutes."]}}